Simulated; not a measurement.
{"formula": "Sr2SnTe3", "space_group": "Immm", "property": "spin–orbit splittings at the band edges", "method": {"name": "r²SCAN with spin–orbit coupling", "program": "dft", "known_error": "In our tests on 11 semiconductors with no atom heavier than tellurium, r²SCAN's split-off energies were typically 5% under the measured ones (in Carrier and Wei, arXiv:cond-mat/0403409), while its gaps are usually too narrow, and its spin splittings have had only one test against measurement (Sakano et al., arXiv:1205.3005)."}, "notes": ["The bands, and so the gap, were made self-consistent with spin–orbit coupling, with no atom moved.", "The crystal has an inversion, which with time reversal keeps every level twofold, so no band's spins are split.", "Coordinates of k are in the reciprocal axes of the conventional cell.", "The remaining notes are on the crystal's structure and ground state.", "The gap in r²SCAN+rVV10 is typically 20 to 30% too narrow, by our tests."], "structure": {"cell": {"a": 4.647, "b": 6.563, "c": 13.991}, "sites": [["Sr", "4i", 0, 0, 0.333], ["Sn", "2a", 0, 0, 0], ["Te", "2d", 0.5, 0, 0.5], ["Te", "4j", 0.5, 0, 0.1608]], "relaxed_in": "r²SCAN+rVV10", "starting_structure": "a calculated one from the Alexandria database"}, "values": {"r²SCAN_gap_without_the_coupling_eV": 1.37, "r²SCAN_gap_with_the_coupling_eV": 1.31, "valence_top_at": "near k = (0.03, 0.5, 0.5)", "conduction_bottom_at": "zone-boundary point k = (0.5, 0.5, 0)", "valence_spin_splitting_meV": 0, "valence_spin_splitting_coefficient_α_eV_Å": 0, "conduction_spin_splitting_meV": 0, "conduction_spin_splitting_coefficient_α_eV_Å": 0}, "ground_state": {"method": "r²SCAN+rVV10", "program": "dft", "energy_above_hull_meV_per_atom": 38, "magnetic_order": "none"}, "notes_on_the_results": {"notes": ["Without the coupling, neither edge is a threefold level that lies clear of the other bands, so no split-off energy is given."]}, "run_times": {"this_property": ["r²SCAN single point, 2 runs (6 atoms): 6 s (48 k-points) and 11 s (200 k-points) on 4 vCPUs (AMD EPYC).", "r²SCAN single point with band energies, 4 runs (6 atoms, 48 k-points): from 9 s (bands at 30 k-points) to 18 s (bands at 80 k-points) on 4 vCPUs (AMD EPYC), summing to 50 s.", "r²SCAN+SOC single point with band energies (6 atoms, 48 k-points, with a search for the band edges over many further k-points): 12 s on 16 vCPUs (AMD EPYC).", "Together these used 7.7 vCPU-minutes."]}}